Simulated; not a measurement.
{"formula": "NdCoSb2", "space_group": "P4/nmm", "property": "altermagnetism and spin splitting", "method": {"name": "r²SCAN", "program": "our DFT code", "known_error": "Its classing of a given order agreed with a second analysis for all 137 antiferromagnets in our tests, so it is as sure as the calculated order and structure."}, "notes": ["The class leaves out the moments of the 4f electrons that are held in the core, and so holds only while those have no order of their own.", "The values leave out spin–orbit coupling.", "The remaining notes are on the crystal's structure and ground state.", "Nd is calculated as trivalent, with its 4f electrons held in the core, so their moment and levels are left out. Its PAW file is pslibrary's, regenerated with an added f projector that was set by agreement with VASP.", "r²SCAN puts the magnetic metals Cr, Fe and Co too low in energy beside many of their compounds, so one that has been made can seem unstable, most of all where that element is among its competing phases.", "The ground state's values with spin–orbit coupling are our DFT code's without it, plus the changes that VASP finds in r²SCAN, since our DFT code can't add it with our PAW files that hold 4f electrons in the core.", "r²SCAN can give a metal moments that are too large, or that the real one lacks, and can choose the wrong order."], "caution": "The crystal's structure or ground state is in some doubt; see the notes after the results.", "values": {"is_altermagnet_without_4f_moments": false, "largest_spin_moment_within_a_sphere_without_4f_moments_μB": 1.4}, "structure": {"origin_choice": 2, "cell": {"a": 4.385, "c": 9.85}, "sites": [["Nd", "2c", 0.25, 0.25, 0.2397], ["Co", "2a", 0.75, 0.25, 0], ["Sb", "2b", 0.75, 0.25, 0.5], ["Sb", "2c", 0.25, 0.25, 0.8676]], "relaxed_in": "r²SCAN", "starting_structure": "a calculated one from the Materials Project"}, "ground_state": {"method": "r²SCAN", "program": "our DFT code", "energy_above_hull_meV_per_atom": 87, "magnetic_order_without_4f_moments": "antiferromagnetic"}, "notes_on_the_results": {"notes": ["In the calculated order, spins are opposed in 1/4 of the Co–Co pairs at 3.10 Å and in half at 4.38 Å. The real crystal's pattern can be another.", "It isn't an altermagnet, since a translation takes one spin's atoms to the other's, which makes the two spins' bands the same at every k-point. None of the orders that were searched is one.", "The remaining notes are on the crystal's structure and ground state.", "In its magnetic order, a distortion strains the crystal by up to 0.2% and shifts atoms by up to 0.04 Å, which is averaged out in the structure that is given."]}}